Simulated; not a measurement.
{"formula": "RhPt3B2", "space_group": "Pm", "property": "Bader charges", "method": {"name": "r²SCAN, with Bader's analysis of the density", "program": "our DFT code", "known_error": "In our tests on over 100 crystals, our DFT code's and VASP's mean charges of an element differed by 0.01 e in the median, and by about 0.3 e at most, in perchlorates, where our DFT code's match a calculation with all the electrons."}, "notes": ["Sites are numbered by element in the order of the structure's list, and are given only where an element's atoms differ by 0.05 e or more.", "A Bader charge is not an oxidation state: in a salt it's usually smaller, and in an alloy it also counts how the atoms share the space.", "Our own script averages the atoms' charges, and gives any maximum of the density on a bond between two like atoms of a non-metal or metalloid to those atoms.", "Electrons between the atoms, as in an electride, count as an atom's unless the density has a maximum there.", "The values leave out spin–orbit coupling."], "values": {"mean_charges_e": {"Rh": -0.01, "Pt": -0.25, "B": 0.38}, "charges_of_unlike_sites_e": {"Pt1": -0.24, "Pt2": -0.28, "Pt3": -0.23, "B1": 0.41, "B2": 0.35}, "mean_basin_volumes_Å3": {"Rh": 14.7, "Pt": 16.8, "B": 5.7}}, "structure": {"cell": {"a": 4.7, "b": 3.253, "c": 5.006, "beta": 90.7}, "sites": [["Rh", "1a", 0, 0, 0], ["Pt", "1a", 0.2603, 0, 0.5011], ["Pt", "1b", 0.4991, 0.5, 0.011], ["Pt", "1b", 0.7633, 0.5, 0.5106], ["B", "1a", 0.6269, 0, 0.7638], ["B", "1b", 0.1179, 0.5, 0.2433]], "relaxed_in": "r²SCAN", "starting_structure": "a calculated one from the Open Quantum Materials Database"}, "ground_state": {"method": "r²SCAN", "program": "our DFT code", "energy_above_hull_meV_per_atom": 24, "magnetic_order": "none"}, "run_times": {"this_property": ["Our DFT code, r²SCAN single point with Bader charges (6 atoms, 1,170 k-points): 54 s on 4 vCPUs (AMD EPYC)."]}}